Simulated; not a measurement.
{"film": "amorphous Ga–Zn oxide (Ga:Zn = 5:1)", "defect": "one added H", "method": "Plane-wave PAW DFT in VASP 6.6.1, with the potentials In_d, Ga_d_GW, Zn, O and H, at 450 eV, in a periodic amorphous cell of about 72 metal atoms, made self-consistent at the one k-point (¼, ¼, ¼). Each run begins with a rough one in PBEsol, which in a charged cell gives a BRMIX warning, as it starts from neutral atoms. Every run is a single point at a structure that r²SCAN relaxed in our DFT code, in a cell that a learned potential had quenched. A defect's structure is a minimum from a search about one site. It needn't be the lowest there, nor its charge the stable one. The cell has one defect for about 100 O, and a uniform background cancels any charge. Its O are matched to the perfect film's by the least movement, which also names any vacant site, and a distance from the defect is from the nearest of that site and its H. r²SCAN and LAK are meta-GGAs, and HSE06 is a screened hybrid. A quadrupole coupling, as NMR sees it, is C_Q = eQV_zz/h, where V_zz is the largest principal value in size of the electric field gradient at the nucleus, with the atoms at rest and no spin. η is that tensor's asymmetry, from 0 to 1, and near 1 the sign of C_Q means little. Q is 2.85783 for ²H, −25.58 for ¹⁷O, 772 for ¹¹⁵In, 107 for ⁷¹Ga and 122 for ⁶⁷Zn, in mb (Pyykkö, Mol. Phys. 116, 1328, 2018), the last good to 8%. The cores are frozen, so their polarisation is left out. The atoms described are any H, any hydroxyl's O, the nearest metal to any H on metal and, where electrons are trapped, the nearby metal or pair of metals whose spheres gain most s electrons in r²SCAN. Beside an H, those must also match the metals that hold the electrons in our DFT code. If that leaves no O or no metal, the most changed one is added, which is that within 4 Å whose 1s level the defect moves most, up or down. In, Ga and Zn count as bonded to O within 2.65, 2.35 and 2.5 Å, and to H within 2.45, 2.2 and 2.25, and H to O within 1.3.", "film's_making": "The film is modelled by 8 cubic, periodic and stoichiometric cells of 174 atoms, with no surface and no hydrogen of their own. A learned potential cooled each from a melt, at 10 K/ps from 1,900 to 700 K, at no pressure. r²SCAN relaxed the cells to zero pressure, though a cube keeps a shear stress of about 1 GPa, and aged them: it put a vacancy (neutral, and +2) or a proton at each O, or a hydride beside each metal atom, relaxed, undid that and relaxed again, and kept any form that was over 0.04 eV lower with no O–O or metal–metal bond. A wider search can still find lower ones. A sputtered or ALD film isn't made so, and its structure may differ.", "known_errors": "Against PySCF's r²SCAN with all electrons in 11 small molecules, the gradients at In, Ga and Zn were on average 10 to 12% too small with the usual potentials, and 2 to 4% with semicore ones, which free the next s and p shells. With either they were about 4% too small at O, and 3% too large at H. In four cells of amorphous InGaZnO₄, semicore potentials raised In's by 10%, Ga's by 9% and Zn's by 4%. No value here is corrected for that. In five defects' cells with the usual potentials, a cutoff of 600 eV or four k-points moved an element's in r²SCAN by under 1% on average. No larger cell was tried, and no second code has repeated a film.", "lab_check": "Against seven measured couplings of Zn, Ga and O in crystalline oxides and hydroxides, r²SCAN's median miss was 20%, which misses our bar of 15%, LAK's 20% and HSE06's 18%. r²SCAN's were 20 to 26% too small at three Ga, 43% at the one Zn, and up to 17% too large at three O. With semicore potentials, which we tried afterwards, its median miss was 18%. We found none at In or H, or in a film.", "series": "Quadrupole couplings: added H atoms in amorphous Ga–Zn oxide (Ga:Zn = 5:1)", "cell": {"name": "cell 4, site 147", "atoms_with_no_defect": "Ga60 Zn12 O102", "side_Å": 12.78, "film's_density_g/cm³": 5.2}, "charge": "−1", "hydrogen_is": "a hydroxyl", "atoms_within_4_Å_of_the_defect_or_described_below,_by_their_numbers_in_this_cell,_xyz_in_Å": "H 174: 0.00 0.00 0.00; O 158: 0.45 0.49 0.72; O 146: -1.09 -0.28 -1.21; Ga 26: 0.54 2.19 0.00; Ga 17: -2.46 -0.25 0.12; Ga 0: -0.66 -2.17 -1.18; Zn 66: 0.22 -0.40 2.64; O 73: -1.86 -2.09 0.34; Ga 57: -1.01 0.95 -2.56; O 112: -0.57 2.65 -1.42; O 141: 0.85 1.09 -2.78; O 92: 0.71 -1.80 -2.59; O 147: 2.37 2.18 -0.39; O 162: 1.56 -2.06 1.97; Ga 25: -2.39 1.17 2.04; O 94: 0.65 -3.36 -0.58; Ga 9: 3.46 0.63 -0.65; O 140: -1.00 1.09 3.26; Ga 39: 1.82 -0.44 -3.14; O 110: -1.27 -1.66 3.04; O 121: 0.75 3.39 1.38; Ga 7: 2.94 -0.91 2.26; O 74: 1.97 0.27 3.26; Ga 28: -1.76 -3.00 1.92; O 156: 3.35 -0.42 -2.11; O 149: 3.87 -0.13 0.94", "about_this_form": ["A wider search in r²SCAN has since found a lower form at this site and charge.", "Its H is bonded as at charge +1, and metals nearby trap the two further electrons. Except in Ga-rich films with no In, such forms nearly always lie over their site's form at +1 in HSE06, even with the Fermi level at the conduction edge."], "nuclei": [{"nucleus": "²H of atom 174", "is": "a hydroxyl's H", "neighbours_(and_how_many_O_each_metal_has)": "nearest O at 0.981 and 1.65 Å; its O has Ga at 1.85 Å (4 O), Zn at 2.13 Å (5 O)", "C_Q_MHz": {"r²SCAN": 0.237, "LAK": 0.235, "HSE06": 0.238}, "η": {"r²SCAN": 0.09, "LAK": 0.09, "HSE06": 0.09}}, {"nucleus": "¹⁷O of atom 158", "is": "a hydroxyl's O", "neighbours_(and_how_many_O_each_metal_has)": "Ga at 1.85 Å (4 O), Zn at 2.13 Å (5 O); H at 0.981 Å", "from_the_defect_Å": 0.98, "in_the_perfect_film": "Ga at 1.83 Å (4 O), Ga at 1.86 Å (4 O), Ga at 1.94 Å (5 O)", "moved_from_there_Å": 2.09, "in_the_perfect_film_in_r²SCAN": {"C_Q_MHz": -4.8, "η": 0.97}, "C_Q_MHz": {"r²SCAN": 6.43, "LAK": 6.3, "HSE06": 6.56}, "η": {"r²SCAN": 0.4, "LAK": 0.49, "HSE06": 0.4}}, {"nucleus": "⁷¹Ga of atom 17", "is": "a metal with a share of the trapped electrons", "neighbours": "O at 1.84, 1.91 and 1.95 Å; nearest metal Ga at 2.39 Å", "from_the_defect_Å": 2.47, "in_the_perfect_film": "O at 1.84, 1.90, 1.94, 1.95 and 2.06 Å; nearest metal Ga at 2.84 Å", "moved_from_there_Å": 0.11, "s_electrons_gained_in_r²SCAN": 0.17, "in_the_perfect_film_in_r²SCAN": {"C_Q_MHz": -11.4, "η": 0.64}, "C_Q_MHz": {"r²SCAN": -31.5, "LAK": -32.9, "HSE06": -32.9}, "η": {"r²SCAN": 0.7, "LAK": 0.68, "HSE06": 0.69}}, {"nucleus": "⁷¹Ga of atom 25", "is": "a metal with a share of the trapped electrons", "neighbours": "O at 1.85, 1.87 and 1.89 Å; nearest metal Ga at 2.39 Å", "from_the_defect_Å": 3.36, "in_the_perfect_film": "O at 1.81, 1.83, 1.86 and 1.86 Å; nearest metal Ga at 2.84 Å", "moved_from_there_Å": 0.54, "s_electrons_gained_in_r²SCAN": 0.08, "in_the_perfect_film_in_r²SCAN": {"C_Q_MHz": -21.3, "η": 0.28}, "C_Q_MHz": {"r²SCAN": -18.5, "LAK": -19.7, "HSE06": -19.4}, "η": {"r²SCAN": 0.09, "LAK": 0.1, "HSE06": 0.11}}], "other_atoms_within_4_Å": {"columns": "the atom (and its neighbours), its distance from the defect in Å, C_Q in MHz in the perfect film in r²SCAN, the same here in r²SCAN, LAK and HSE06, and η here in r²SCAN", "rows": ["O 146 (Ga3) 1.65 3.99 4.00 3.80 4.16 0.56", "Ga 26 (4 O) 2.26 18.2 9.8 9.9 10.3 0.34", "Ga 0 (5 O) 2.56 -14.7 -13.3 -13.4 -13.8 0.53", "Zn 66 (5 O, was 4 O) 2.67 45.1 21.2 21.7 21.4 0.68", "O 73 (Ga3) 2.82 4.83 4.63 4.39 4.78 0.28", "Ga 57 (5 O) 2.92 19.8 -13.3 -13.4 -13.8 0.81", "O 112 (Ga3, was Ga4) 3.06 -3.05 -5.28 -5.00 -5.49 0.69", "O 141 (Ga3) 3.11 6.06 5.80 5.49 5.97 0.27", "O 92 (Ga3) 3.24 4.22 4.44 4.16 4.62 0.76", "O 147 (Ga4, was Ga3) 3.25 5.49 -3.55 -3.39 -3.67 0.99", "O 162 (Ga2Zn) 3.25 4.18 4.27 3.97 -4.49 0.98", "O 94 (Ga3) 3.47 5.31 5.15 4.72 5.37 0.44", "Ga 9 (4 O) 3.58 -19.1 -17.9 -18.0 -18.7 0.99", "O 140 (Ga2Zn) 3.58 5.30 4.32 4.04 4.48 0.92", "Ga 39 (4 O) 3.66 7.2 -6.0 -6.0 -6.2 0.59", "O 110 (Ga2Zn) 3.69 5.75 5.66 5.35 5.77 0.30", "O 121 (Ga3) 3.73 5.52 5.52 5.17 5.74 0.38", "Ga 7 (4 O) 3.82 -13.0 -11.3 -11.3 -11.8 0.13", "O 74 (Ga2Zn) 3.82 4.68 4.93 4.51 5.16 0.58", "Ga 28 (4 O) 3.98 -13.0 14.0 14.0 -14.6 0.99", "O 156 (Ga3) 3.98 5.87 6.19 5.80 6.38 0.38", "O 149 (Ga2Zn) 3.99 4.38 4.67 4.37 4.82 0.69"]}, "run_times": ["r²SCAN ground state, with core levels and field gradients, in VASP, 2 runs (174 to 175 atoms): 527 to 740 s each on 16 vCPUs (AMD EPYC, Intel Xeon).", "LAK ground state, with core levels and field gradients, in VASP (175 atoms): 558 s on 16 vCPUs (Intel Xeon).", "HSE06 ground state, with core levels and field gradients, in VASP (175 atoms): 3,458 s on 16 vCPUs (AMD EPYC)."]}